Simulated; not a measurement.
{"formula": "Cs6AuH3F2", "space_group": "C2/m", "property": "Bader charges", "method": {"name": "r²SCAN+rVV10, with Bader's analysis of the density", "program": "our DFT code", "known_error": "In our tests on over 100 crystals, our DFT code's and VASP's mean charges of an element differed by 0.01 e in the median, and by about 0.3 e at most, in perchlorates, where our DFT code's match a calculation with all the electrons."}, "notes": ["Sites are numbered by element in the order of the structure's list, and are given only where an element's atoms differ by 0.05 e or more.", "A Bader charge is not an oxidation state: in a salt it's usually smaller, and in an alloy it also counts how the atoms share the space.", "Our own script averages the atoms' charges, and gives any maximum of the density on a bond between two like atoms of a non-metal or metalloid to those atoms.", "The values leave out spin–orbit coupling.", "The remaining notes are on the crystal's structure and ground state.", "In our tests on compounds of Rh, Ir, Pd, Pt or Au with oxygen or a halogen, the gap in r²SCAN+rVV10 was typically 30 to 50% narrower than HSE06's, which may itself be too wide."], "values": {"mean_charges_e": {"Cs": 0.8, "Au": -0.77, "H": -0.75, "F": -0.89}, "charges_of_unlike_sites_e": {"Cs1": 0.83, "Cs2": 0.81, "Cs3": 0.77}, "mean_basin_volumes_Å3": {"Cs": 39.3, "Au": 43.2, "H": 20.3, "F": 19.2}}, "structure": {"cell": {"a": 19.455, "b": 4.409, "c": 9.063, "beta": 103.06}, "sites": [["Cs", "4i", 0.1699, 0, 0.573], ["Cs", "4i", 0.1777, 0, 0.1077], ["Cs", "4i", 0.5088, 0, 0.2873], ["Au", "2a", 0, 0, 0], ["H", "2c", 0, 0, 0.5], ["H", "4i", 0.3374, 0, 0.173], ["F", "4i", 0.3276, 0, 0.6556]], "relaxed_in": "r²SCAN+rVV10", "starting_structure": "a calculated one from the Alexandria database"}, "ground_state": {"method": "r²SCAN+rVV10", "program": "our DFT code", "energy_above_hull_meV_per_atom": 54, "magnetic_order": "none"}, "run_times": {"this_property": ["Our DFT code, r²SCAN+rVV10 single point with Bader charges (12 atoms, 108 k-points): 16 s on 16 vCPUs (Intel Xeon)."]}}